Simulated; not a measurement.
{"formula": "Ba3LaS4", "space_group": "P2/c", "property": "lattice thermal conductivity", "of": {"temperature_K": 300}, "method": {"name": "the phonons' Boltzmann equation with three-phonon, four-phonon and isotope scattering but none by electrons, and wave-like tunnelling between branches, on forces from r²SCAN+rVV10", "program": "The DFT code, phono3py 4.13 and FourPhonon 1.3, with our own scripts for the force constants", "known_error": "In our test on six metals, against the lattice's part in published calculations that have the electrons' scattering, three came within 15% and three were about 2 to 4 times too high, and four carbides and nitrides that we checked for their high values were 4 to 9 times too high."}, "notes": ["The crystal is taken as perfectly ordered, and any mixing of its elements on one kind of site, as in a solid solution, would usually lower the conductivity, and greatly if their masses differ widely.", "The conductivity is a mean over directions, for the perfect lattice as it is at 0 K, whether or not that survives to this temperature.", "The force constants were fitted to the forces in 86 randomly displaced supercells, without the long-range forces of Born charges, which need a gap.", "The strongest bonds set the cubic forces' share, which says little of a loosely held atom.", "The carriers' medians are weighted by the heat that each mode carries, and that of the free path needn't be the product of the other two. These medians follow whichever modes still carry the heat, so more scattering can raise them.", "Branches are counted from the lowest at each wavevector.", "The phonons' mesh has 441 wavevectors, and a listed mode's share of the heat is that of all its equivalent wavevectors together. The modes nearest Γ also stand for the longer waves that the mesh misses, so their shares, and those of the lowest frequencies, depend on the mesh.", "Tunnelling between branches is in the conductivity, and is left out of the shares of the heat and of the medians.", "An element's sites are numbered in the order in which the structure lists them.", "The heat capacity and the diffusivity too are the vibrations' alone.", "The supercells' electrons are smeared by 0.2 eV, which weakens any anomaly that comes from the Fermi surface.", "Wavevectors q are in the reciprocal axes of the conventional cell."], "caution": "Some of these results are doubtful; see the notes after them.", "structure": {"cell": {"a": 7.665, "b": 8.827, "c": 7.601, "beta": 109.54}, "sites": [["Ba", "2e", 0, 0.1236, 0.25], ["Ba", "2e", 0, 0.6241, 0.25], ["Ba", "2f", 0.5, 0.376, 0.25], ["La", "2f", 0.5, 0.8767, 0.25], ["S", "4g", 0.2599, 0.361, 0.5128], ["S", "4g", 0.271, 0.1153, 0.9983]], "relaxed_in": "r²SCAN+rVV10", "starting_structure": "a calculated one from the Alexandria database"}, "values": {"conductivity_W_per_m_K": 8.0, "conductivity_by_axis_W_per_m_K": {"a": 8.0, "b": 7.8, "c": 8.1}, "principal_conductivities_W_per_m_K": [7.8, 7.9, 8.3], "isotopically_pure_conductivity_W_per_m_K": 8.1, "conductivity_in_100_nm_grains_W_per_m_K": 4.1, "conductivity_by_axis_within_one_100_nm_grain_W_per_m_K": {"a": 4.1, "b": 3.9, "c": 4.4}, "frequency_below_which_heat_is_carried_in_100_nm_grains_cm-1": {"50%": 57, "90%": 83}, "percent_of_heat_by_the_lowest_three_branches_in_100_nm_grains": 64, "lattice_thermal_diffusivity_mm2_per_s": 6.1, "isochoric_heat_capacity_MJ_per_m3_K": 1.31, "heat_carriers": {"median_free_path_nm": 87, "median_speed_km_per_s": 2.1, "median_lifetime_ps": 39, "percent_of_heat_capacity_that_carries_half_the_heat": 2.2}, "frequency_below_which_heat_is_carried_cm-1": {"50%": 50, "90%": 71}, "percent_of_heat_by_frequency_cm-1": {"0 to 20": 10, "20 to 30": 13, "30 to 40": 11, "40 to 50": 15, "50 to 60": 24, "60 to 70": 16, "70 to 80": 5, "80 to 90": 2, "over 90": 4}, "percent_of_heat_by_branch": {"1": 33, "2": 18, "3": 25, "4": 9, "5": 4, "6": 2, "7 to 48": 9}, "modes_that_carry_the_most_heat": [{"branch": 3, "at": "q = (0, 0, 1/9)", "equivalent_wavevectors": 2, "frequency_cm-1": 22, "speed_km_per_s": 4.1, "lifetime_ps": 230, "percent_of_heat": 3.0}, {"branch": 1, "at": "q = (1/7, 1/7, 0)", "equivalent_wavevectors": 4, "frequency_cm-1": 18, "speed_km_per_s": 2.1, "lifetime_ps": 400, "percent_of_heat": 2.7}, {"branch": 1, "at": "q = (0, 1/7, 0)", "equivalent_wavevectors": 2, "frequency_cm-1": 12, "speed_km_per_s": 2.1, "lifetime_ps": 690, "percent_of_heat": 2.6}, {"branch": 3, "at": "q = (1/7, 0, 0)", "equivalent_wavevectors": 2, "frequency_cm-1": 27, "speed_km_per_s": 4.0, "lifetime_ps": 150, "percent_of_heat": 2.3}, {"branch": 1, "at": "q = (0, 1/7, 1/9)", "equivalent_wavevectors": 4, "frequency_cm-1": 17, "speed_km_per_s": 2.3, "lifetime_ps": 200, "percent_of_heat": 1.5}, {"branch": 2, "at": "q = (1/7, 0, −1/9)", "equivalent_wavevectors": 2, "frequency_cm-1": 15, "speed_km_per_s": 2.3, "lifetime_ps": 240, "percent_of_heat": 1.2}, {"branch": 3, "at": "q = (1/7, 2/7, −1/9)", "equivalent_wavevectors": 4, "frequency_cm-1": 51, "speed_km_per_s": 3.5, "lifetime_ps": 64, "percent_of_heat": 0.9}, {"branch": 1, "at": "q = (1/7, 0, −1/9)", "equivalent_wavevectors": 2, "frequency_cm-1": 14, "speed_km_per_s": 2.1, "lifetime_ps": 210, "percent_of_heat": 0.9}], "heat_capacity_weighted_anharmonic_linewidth_percent_of_frequency": 1.2, "cubic_forces_at_classical_thermal_displacements_percent_of_harmonic": 19, "four_phonon_percent_of_heat_carrying_phonons_scattering": 12, "tunnelling_percent_of_conductivity": 2}, "ground_state": {"method": "r²SCAN+rVV10", "program": "dft", "energy_above_hull_meV_per_atom": 30, "magnetic_order": "none"}, "notes_on_the_results": {"notes": ["Its phonons live so long that scattering by electrons, which is left out, may well dominate. So the conductivity may be several times too high, and fall too fast with temperature.", "The direction of the lowest principal value lies along b.", "In r²SCAN+rVV10 the crystal has no gap, or one of under 0.1 eV. Heat that electrons carry, which is most of a good metal's, is left out, and so is their scattering of phonons. In our test, InAs, InSb and black phosphorus, whose calculated gaps are under 0.1 eV, came within 13% of their measured conductivities. Cu, TiC and θ-TaN came within 15% of the lattice's part in published calculations that have that scattering, but W was 4 times as high. Al was about 2 to 3.5 times as high as published even without it. TiN, HfN, TaC and NbC, which were checked for their high values, were 4 to 9 times as high as published lattice parts.", "The conductivity would be 14% higher without four-phonon scattering, and 1% higher in the relaxation-time approximation.", "Our own correction for the longest sound waves, which phono3py's mesh samples poorly, gives 9% of the conductivity.", "The grains' walls are taken to scatter every phonon. The conductivity in grains includes 0.16 W/(m K) of tunnelling, which was calculated again with the walls' scattering added to the modes' widths. The values by axis within one grain include tunnelling.", "By the fitted force constants, the lowest optical mode at Γ is 70 cm⁻¹, with 85% of its kinetic energy on Ba (42% on Ba2 and 24% on Ba3) and 10% on S; and the lowest mode of the waves that double the cell, at q = (0, 1/2, 0), is 38 cm⁻¹, with 52% of its kinetic energy on Ba (39% on Ba1), 30% on La and 18% on S (14% on S2). Under 40 cm⁻¹ the fit can be off by tens of cm⁻¹, and can hide a weak instability. A mode can be low because its atoms are heavy, so these shares needn't show which atom is held most loosely.", "A separate calculation of its harmonic spectrum, by frozen waves, found no imaginary mode at its own wavevectors."]}, "run_times": {"this_property": ["Drawing of randomly displaced supercells: 2 s on 4 vCPUs (AMD EPYC).", "r²SCAN+rVV10 single point, 90 runs: from 20 s (64 atoms, 9 k-points) to 93 s (80 atoms, 16 k-points) on 16 vCPUs, summing to 73 min.", "phono3py and FourPhonon, phonon Boltzmann transport with three-phonon scattering and randomly sampled four-phonon processes, after a fit of force constants to given forces (16 atoms, 441 three-phonon q-points): 5.5 min on 16 vCPUs (AMD EPYC).", "Together these used 21 vCPU-hours."]}}